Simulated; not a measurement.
{"formula": "La4Ni3O10", "space_group": "Cmce", "property": "relaxed structure and ground state", "method": {"name": "PBEsol", "program": "dft", "in_general": "The crystal is relaxed with density functional theory in a plane-wave PAW code, using PBEsol, a GGA functional, with spin. DFT starts from a learned potential's guess (PET-MAD or PET-OMat) where that lies near the starting structure, and from the starting structure too where the guess goes far. A few collinear magnetic orders are tried wherever a moment survives, and the relaxation keeps the starting symmetry unless such an order lowers it. All this is at 0 K, for perfectly ordered crystals, without zero-point energy, spin–orbit coupling, a Hubbard U or long-range dispersion forces.", "caveats": ["The ground state's runs didn't search the filling of the open d or f shell, so a state of lower energy, perhaps with a gap, may have been missed."]}, "values": {"volume_Å3_per_atom": 11.71, "density_g_per_cm3": 7.44, "formation_energy_eV_per_atom": -2.443, "band_gap_eV": 0.0, "magnetic_order": "antiferromagnetic", "net_spin_moment_μB_per_formula_unit": 0.0, "largest_atomic_spin_moment_μB": 0.35}, "structure": {"cell": {"a": 5.356, "b": 27.456, "c": 5.418}, "sites": [["La", "8f", 0, 0.0671, 0.5008], ["La", "8f", 0, 0.198, 0.4914], ["Ni", "4a", 0, 0, 0], ["Ni", "8f", 0, 0.1395, 0.9984], ["O", "8e", 0.25, 0.006, 0.25], ["O", "8e", 0.25, 0.1343, 0.25], ["O", "8e", 0.25, 0.356, 0.25], ["O", "8f", 0, 0.07, 0.9576], ["O", "8f", 0, 0.2155, 0.0284]], "relaxed_in": "PBEsol", "starting_structure": "a measured one from the Crystallography Open Database", "before_relaxation": {"space_group": "Cmce", "cell": {"a": 5.413, "b": 27.96, "c": 5.462}, "sites": [["La", "8f", 0, 0.0674, 0.4985], ["La", "8f", 0, 0.1997, 0.4908], ["Ni", "4a", 0, 0, 0], ["Ni", "8f", 0, 0.138, 0.9963], ["O", "8e", 0.25, 0.0057, 0.25], ["O", "8e", 0.25, 0.1338, 0.25], ["O", "8e", 0.25, 0.3549, 0.25], ["O", "8f", 0, 0.0689, 0.9553], ["O", "8f", 0, 0.2147, 0.0301]]}}, "measured": ["Measured at an unlisted temperature: a = 5.413 Å, b = 27.960 Å and c = 5.462 Å (Ling et al., Journal of Solid State Chemistry 152, 517, 2000; COD 1521522). The relaxed volume is 3.6% smaller. In the measured cell, the relaxed fractional coordinates put every atom within 0.05 Å of its measured place."], "notes_on_the_results": {"notes": ["Relaxed La₄Ni₃O₁₀: space group Cmce, 34 atoms in the primitive cell, 11.71 Å³ per atom, 7.44 g/cm³", "Neighbours: La1 has 12 O at 2.48 to 2.94 Å [LaO₁₂ cuboctahedron]. La2 has 9 O at 2.38 to 2.95 Å. Ni1 and Ni2 have 6 O at 1.90 to 2.09 Å [NiO₆ octahedron, uneven bonds]. O1, O2 and O4 have 2 Ni at 1.91 to 1.94 Å (167 to 172° apart) and 4 La at 2.48 to 2.94 Å. O3 has 2 Ni at 1.90 Å (173° apart) and 4 La (2 at 2.44 and 2 at 2.84 Å). O5 has 1 Ni at 2.09 Å and 5 La at 2.38 to 2.95 Å. The shortest La–Ni distance is 3.12 Å, La–La 3.59 Å and Ni–Ni 3.80 Å.", "DFT ends in this structure both from the starting structure and from a learned potential's guess.", "Formation energy: −2.443 eV per atom, from double hcp La (space group P6_3/mmc), ferromagnetic fcc Ni (space group Fm-3m) and O₂ molecules.", "Magnetism: antiferromagnetic, with no net moment. Spins are opposed in all of the Ni2–Ni2 pairs at 3.80 Å and in all at 3.82 Å. The spins form (110) layers 1.2 to 1.5 Å apart, two up and two down. The pairs that O bridges at over 140° are Ni–O–Ni at 3.80 Å (173°) and 3.82 Å (172°), all opposed. The moments within atomic spheres, whose radii are about 0.4 of each atom's shortest bond and so grow with it, are Ni2 ±0.35, O5 ±0.03 μB.", "This is the lowest state found from 23 collinear starts. On the structure relaxed from parallel spins, rougher runs with fewer k-points give the states these energies in meV per magnetic atom, by the share of pairs that are opposed: this order (all of Ni2–Ni2 at 3.80 Å and all at 3.83 Å), −2.7; parallel (0.3 μB on only 1/3 of the Ni), 0; half of Ni2–Ni2 at 3.80 Å, half of Ni1–Ni2 at 3.82 Å and half of Ni2–Ni2 at 3.83 Å, +6.7. With each relaxed and with the full k-points, this state lies 4.7 meV per magnetic atom below parallel spins. The list leaves out further states, from +9.4 up. The atoms that count as magnetic here are 2/3 of the Ni.", "Band gap (PBEsol): none, so it is a metal. The density of states at the Fermi level, averaged over about 0.1 eV, is 0.20 per eV per atom."]}, "run_times": {"this_calculation": ["The learned potential PET-OMat, first guess at the structure, which DFT may not use (34 atoms): 14 s on 4 vCPUs (AMD EPYC).", "PBEsol single point, 3 runs (34 atoms): from 19 s (60 k-points, light settings) to 45 s (36 k-points, spin-polarised) on 4 vCPUs (Intel Xeon), summing to 1.7 min.", "PBEsol single point, 24 runs (spin-polarised): from 13 s (34 atoms, 60 k-points, light settings) to 14 min (68 atoms, 120 k-points) on 16 vCPUs, summing to 33 min.", "PBEsol relaxation, 7 runs (spin-polarised): from 39 s (34 atoms, 40 k-points, 6 steps) to 4.5 min (68 atoms, 60 k-points, 7 steps) on 16 vCPUs, summing to 15 min.", "PBEsol single point, with its SCF unconverged (68 atoms, 36 k-points, spin-polarised, light settings): 6.7 min on 16 vCPUs (AMD EPYC).", "PBEsol single point (68 atoms, 36 k-points, spin-polarised, light settings): 12 min on 32 vCPUs (Intel Xeon).", "PBEsol single point, 6 runs (34 atoms, 60 k-points, spin-polarised, light settings): 45 s to 5.2 min each on 16 vCPUs, summing to 13 min.", "PBEsol single point with band energies (34 atoms, 240 k-points, bands at 123 k-points, spin-polarised): 2.9 min on 16 vCPUs (AMD EPYC).", "Together these used 26 vCPU-hours."]}}